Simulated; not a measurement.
{"what": "Modifying a surface, as before an etch: added H, on bare ZrN(100)", "coverage": "1 H atom in the cell, which is 1.2 per nm², or 1/8 for each (1×1) cell of the unreconstructed face", "series": "The coverage changes, through 1, 2, 4, 6, 8, 12, 16 and 24 in the cell.", "method": "Plane-wave PAW DFT in our DFT code, with a smooth cutoff centred on 570 eV, a shifted 4×4 mesh, a dipole correction, and Gaussian smearing of 0.2 eV, extrapolated to zero. Slabs and gases were relaxed in r²SCAN+rVV10. RPBE and rev-vdW-DF2 are single points on the r²SCAN+rVV10 structures and lattice, and of those only rev-vdW-DF2 has dispersion. The cell keeps the untreated lattice, so a modified layer can be strained. Energies have no zero-point, thermal or spin–orbit terms, and none is a barrier. Each slab's energy had a search for lower electronic states, spin-polarised ones included. Each gas is the lowest of a few shapes, in each functional's own lowest spin, which needn't be the measured ground state.", "starting_surface": "Zr₃₂N₃₂, over 83.8 Å². The slab was cut from the bulk crystal, with 4 atomic layers. The lowest 2 are held at the bulk's places.", "search": "Basin hopping with short anneals, on the learned potentials PET-MAD-XS and PET-MAD-S (1.6), which have no spin, tried 7,027 structures, with the added atoms on the surface, in its bonds and beneath it. The lowest structures with other added elements were also tried here, first on a learned potential. The surface's own atoms could move, but none was added or lost. A structure didn't count if a molecule had come off (but for a hydride that hydrogen bonds hold), if two like added atoms had bonded, if one lay among the held atoms, or if it stood over 6 Å above the starting top. DFT calculated 3 of them and relaxed 1, with PET-MAD-S choosing the optimiser's steps. DFT ranked them without spin, apart from the few that had a search for lower states. The lowest in this cell needn't be the real surface's form, nor one that it can reach.", "known_errors": "This surface's values haven't been checked against measurements. On elemental metals, r²SCAN+rVV10 overbound 14 measured adatoms by a mean 12% of their bonds (0.41 eV), and RPBE erred by 5%. Against nine measured enthalpies of reactions among main-group gases, the bare electronic energies were off by a mean 2% (0.16 eV) in r²SCAN+rVV10, 8% in RPBE, 5% in rev-vdW-DF2 and 2% in HSE06. Against four of tungsten's fluorides, which also lack spin–orbit coupling, r²SCAN+rVV10 overbound by a mean 7% (0.9 eV). Removal energies haven't been checked against measurements, and aren't etch rates. They can jump by several eV between coverages, with how well the hole heals. Of about 1,600 whose remaining atoms another calculation also reached, a fifth were over 10% lower with the rest in its lowest known form. RPBE's removal energies can be far below the others'. In one test each on Si, TiN and HfO₂, relaxing the slabs in RPBE at its own volume raised them by 1, 5 and 19% (up to 0.65 eV), which closed under a fifth of that difference. A second search, twice as hard and from another seed, ended over 0.05 eV a cell above or below the first in 3 of 78 plain overlayers, and in 33 of 76 rebuilt layers. Those 33 differed by a median 3% of the mean reaction energy (0.04 eV), and four by over 10%. On the same structures and one k-point, VASP differed from our DFT code by a mean 0.7% in both 173 reaction energies (0.01 eV) and 100 removal energies (0.03 eV).", "lowest_structure_in_r²SCAN+rVV10": "The added atoms lie on the surface, and break none of its back bonds.", "reaction_energies_eV (negative is downhill)": [{"reaction": "1/2 H₂(g) → H(surface)", "mean_from_the_starting_surface": {"r²SCAN+rVV10": -0.28, "RPBE": -0.03, "rev-vdW-DF2": -0.09}, "methods_on_its_sign": "too near zero to tell"}, {"reaction": "H(g) → H(surface)", "mean_from_the_starting_surface": {"r²SCAN+rVV10": -2.61, "RPBE": -2.32, "rev-vdW-DF2": -2.52}, "methods_on_its_sign": "they agree"}], "taking_off_an_atom": {"about": "The energy to take one atom of the surface into the gas, alone or with ligands from within 5 Å. PET-MAD-S ranked up to 12 unlike atoms that have enough within that reach, mostly with only their own and the nearest others, and DFT relaxed what the easiest of those left behind. That had no further search, so each value is an upper bound on its reaction's energy in this cell. A lone atom was taken from a modified site. Bonds and moves are net changes, since a like atom can drop into the hole. Only these products were tried.", "from_this_surface": [{"leaves_as": "ZrH(g)", "its_unpaired_electrons_in_r²SCAN+rVV10": 3, "energy_eV": {"r²SCAN+rVV10": 8.63, "RPBE": 7.74, "rev-vdW-DF2": 8.97}, "methods_on_the_sign": "they agree", "bonds_cut": {"Zr–N": 5}, "its_ligands": "It had 1 of its 1 ligand already.", "atoms_tried": 2, "largest_move_of_the_rest_Å": 0.14}], "from_the_starting_surface": [{"leaves_as": "Zr(g)", "its_unpaired_electrons_in_r²SCAN+rVV10": 4, "energy_eV": {"r²SCAN+rVV10": 8.88, "RPBE": 8.31, "rev-vdW-DF2": 9.48}, "methods_on_the_sign": "they agree", "bonds_cut": {"Zr–N": 5}, "atoms_tried": 1, "largest_move_of_the_rest_Å": 0.18}]}, "the_modified_layer": {"about": "All in r²SCAN+rVV10, as means over each group. For the surface's own atoms, two numbers are the values before and after the modification. Bonds are judged by distance. A back bond joins two of the starting surface's atoms, other than H and terminal groups, and counts as broken once it's 25% longer or another atom has gone into it. ICOHP (more negative for a stronger covalent bond, and not a bond energy) and the bond order ICOBI come from our DFT code's own, still provisional projection, and compare only between bonds of the same elements. Bader's charges are left out where their basins are in doubt. Löwdin's depend on the projection, and show only trends.", "added_atoms": [{"atoms": "1 H, bonded to 1 Zr", "height_over_those_Å": 1.94, "Bader_charge_e": -0.64, "Löwdin_charge_e": -0.38, "H–Zr": {"length_Å": 1.939, "ICOHP_eV": -3.58, "ICOBI": 0.69}}], "lowest_and_highest_added_atom_over_the_starting_top_Å": [2.02, 2.02], "mean_distance_to_the_nearest_like_added_atom_Å": {"H": 9.15}, "the_surface's_atoms": [{"atoms": "1 Zr, bonded to 1 H of the added atoms", "rise_Å": 0.23, "Bader_charge_e": [2.0, 2.16], "change_of_Löwdin_charge_e": 0.05, "back_bonds_an_atom": {"before": 5.0, "kept": 5.0}, "kept_back_bonds": {"to": "N", "length_Å": [2.267, 2.316], "ICOHP_eV": [-3.69, -3.26], "ICOBI": [0.582, 0.499]}}], "broken_back_bonds_in_the_cell": 0}, "levels_eV": {"work_function_before_and_after": {"r²SCAN+rVV10": [2.29, 3.07], "RPBE": [2.13, 2.96], "rev-vdW-DF2": [2.72, 3.45]}, "its_change": {"r²SCAN+rVV10": 0.79, "RPBE": 0.84, "rev-vdW-DF2": 0.73}}, "other_structures": {"others_that_r²SCAN+rVV10_relaxed_to_within_0.01_to_0.2_eV_a_cell": 0}, "structure": {"about": "Relaxed in r²SCAN+rVV10, in Cartesian Å, and without its 32 deepest atoms.", "cell": [[9.154, 0.0, 0.0], [0.0, 9.154, 0.0], [0.0, 0.0, 26.0]], "added": ["H 6.87 2.29 10.94"], "others": ["Zr 6.87 2.29 9.00", "N 4.58 6.87 8.92", "N 2.29 4.57 8.92", "N 2.29 0.00 8.92", "N 9.15 6.87 8.92", "N 6.87 4.58 8.87", "N 4.57 2.29 8.87", "N 0.01 2.29 8.87", "N 6.87 9.15 8.87", "Zr 0.00 4.58 8.78", "Zr 0.00 9.15 8.78", "Zr 4.57 4.58 8.78", "Zr 4.57 9.15 8.77", "Zr 2.29 6.87 8.77", "Zr 2.29 2.29 8.77", "Zr 6.87 6.87 8.77", "N 2.29 2.29 6.62", "N 6.87 6.87 6.62", "N 9.15 0.00 6.61", "N 9.15 4.58 6.61", "N 4.58 4.58 6.61", "N 4.58 0.00 6.61", "N 6.87 2.29 6.61", "N 2.29 6.87 6.60", "Zr 9.15 6.87 6.57", "Zr 2.29 4.57 6.57", "Zr 4.58 6.87 6.57", "Zr 2.29 0.00 6.57", "Zr 6.87 4.55 6.57", "Zr 6.87 0.03 6.57", "Zr 9.13 2.29 6.57", "Zr 4.61 2.29 6.57"]}, "run_times": ["r²SCAN+rVV10 relaxation of the starting surface in our DFT code, with other functionals' single points (64 atoms): 1,320 s on 16 vCPUs (AMD EPYC).", "r²SCAN+rVV10 relaxations of a gas in our DFT code, with other functionals' single points, 4 runs (1 to 2 atoms): 29 to 853 s each on 8 vCPUs (AMD EPYC, Intel Xeon).", "relaxations with the treatment undone, on the learned potential PET-MAD-S (1.6): 35 s on 32 vCPUs (AMD EPYC 9755).", "r²SCAN+rVV10 relaxations of the surfaces that products leave behind, in our DFT code, with other functionals' single points, 2 runs (63 atoms): 654 to 671 s each on 32 vCPUs (AMD EPYC, Intel Xeon).", "basin hopping on the learned potentials PET-MAD-XS and PET-MAD-S (1.6), 2 runs (65 atoms): 653 to 694 s each on 16 vCPUs (AMD EPYC).", "r²SCAN+rVV10 relaxations of a coverage's candidates in our DFT code, with other functionals' single points (65 atoms): 675 s on 32 vCPUs (AMD EPYC).", "relaxations with a learned potential, and not DFT (65 atoms): 1 s on one shared H100.", "a look for atoms to remove, on the learned potential PET-MAD-S (1.6): 16 s on 32 vCPUs (AMD EPYC 9755)."]}